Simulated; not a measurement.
{"formula": "Sr2AlSbTe5", "space_group": "Cmc2_1", "property": "phonon spectrum", "method": {"name": "harmonic phonons by finite displacements in r²SCAN+rVV10", "program": "The DFT code for the forces and phonopy 4.13 for the dynamical matrices, with our own scripts for the force constants, their interpolation and the sums", "known_error": "In our tests of r²SCAN on insulators without moments, the highest optical frequency at Γ, without any longitudinal shift, was typically 1.3% from the measured one (91 crystals) and the entropy at 298 K 1.2% (62), with nine in ten within about 6 and 4%, but one soft polar mode was 30% too low. Those tests had phonopy's usual interpolation, and not this one, which hasn't been tested against measurement. It's least sure for the softest sound waves, which it can make too stiff or too soft, and so for the displacements, above all in layers, chains or molecules."}, "notes": ["The force constants are from frozen waves at 6 distinct wavevectors, on a superlattice that is at least 8 Å across.", "The LO–TO splitting is from Born charges and ε∞ found by perturbation theory with r²SCAN.", "The optical frequencies at Γ are without the shift of the longitudinal modes.", "On a superlattice under 10 Å across the displacements may be off by 5% or more, since it has few of the long waves on which they rest.", "The sums over the modes are given whether or not the crystal survives to each temperature, and leave out anharmonicity and thermal expansion.", "An instability between the calculated wavevectors could be missed, as could a weak one to a uniform strain.", "The Debye temperature is that of a Debye spectrum with the same mean frequency, and can lie far from the usual one, which rests on the sound waves.", "Wavevectors q are in the reciprocal axes of the conventional cell. After ≡ comes the shortest equivalent one.", "The values leave out spin–orbit coupling.", "The remaining notes are on the crystal's structure and ground state.", "The gap in r²SCAN+rVV10 is typically 20 to 30% too narrow, by our tests."], "values": {"has_imaginary_modes": false, "highest_frequency_cm-1": 354, "optical_frequencies_at_gamma_cm-1": [21, 37, 42, 44, 47, 47, 49, 54, 55, 55, 57, 58, 60, 66, 67, 70, 73, 73, 77, 83, 83, 87, 89, 91, 97, 100, 101, 104, 108, 108, 108, 114, 115, 117, 120, 120, 126, 126, 128, 133, 136, 138, 145, 147, 155, 256, 258, 285, 293, 347, 353], "highest_longitudinal_frequency_at_gamma_cm-1": 354, "frequencies_at_zone_boundary_cm-1": {"q = (0, 0, 1/2)": [19, 19, 28, 28, 34, 34, 39, 39, 50, 50, 52, 52, 59, 59, 63, 63, 65, 65, 73, 73, 73, 73, 79, 79, 90, 90, 100, 100, 101, 101, 104, 104, 107, 107, 118, 118, 119, 119, 122, 122, 130, 130, 134, 134, 144, 144, 155, 155, 257, 257, 289, 289, 353, 353], "q = (1, 0, 0) ≡ (0, 1, 0)": [21, 28, 28, 30, 31, 39, 41, 45, 46, 52, 53, 54, 56, 60, 60, 64, 66, 67, 69, 73, 74, 74, 75, 83, 89, 90, 90, 93, 98, 103, 106, 107, 108, 108, 113, 116, 120, 120, 121, 124, 127, 129, 138, 139, 142, 152, 158, 161, 256, 258, 292, 296, 346, 353], "q = (1, 0, 1/2) ≡ (0, 1, 1/2)": [23, 23, 34, 34, 38, 38, 41, 41, 50, 50, 56, 56, 60, 60, 64, 64, 65, 65, 68, 68, 72, 72, 74, 74, 91, 91, 96, 96, 100, 100, 103, 103, 105, 105, 117, 117, 119, 119, 125, 125, 129, 129, 138, 138, 149, 149, 158, 158, 257, 257, 291, 291, 350, 350], "q = (1/2, 1/2, 0)": [43, 48, 49, 50, 51, 54, 55, 56, 60, 60, 62, 66, 69, 70, 73, 73, 76, 77, 78, 79, 82, 82, 85, 85, 88, 92, 94, 95, 99, 100, 100, 105, 109, 111, 115, 119, 120, 123, 124, 125, 131, 132, 134, 136, 139, 140, 145, 148, 274, 275, 287, 295, 324, 325], "q = (1/2, 1/2, 1/2)": [44, 44, 48, 48, 55, 55, 57, 57, 61, 61, 66, 66, 68, 68, 72, 72, 77, 77, 79, 79, 80, 80, 82, 82, 93, 93, 94, 94, 99, 99, 103, 103, 111, 111, 117, 117, 123, 123, 125, 125, 131, 131, 136, 136, 140, 140, 145, 145, 274, 274, 291, 291, 325, 325]}, "dispersion_cm-1": {"(ζ, 0, 0)": {"ζ = 0": [0, 0, 0, 21, 37, 42, 44, 47, 49, 51, 54, 55, 55, 57, 58, 66, 67, 70, 73, 73, 77, 83, 83, 87, 87, 89, 95, 97, 100, 101, 104, 108, 108, 109, 114, 115, 117, 120, 126, 126, 128, 133, 136, 138, 145, 147, 147, 155, 256, 269, 285, 293, 347, 353], "ζ = 1/2*": [43, 48, 50, 50, 51, 54, 55, 57, 60, 60, 63, 65, 69, 70, 71, 73, 76, 76, 79, 80, 81, 84, 85, 86, 88, 91, 94, 95, 99, 100, 102, 105, 108, 112, 114, 119, 121, 123, 124, 125, 131, 132, 134, 136, 139, 140, 145, 148, 274, 275, 287, 295, 324, 325], "ζ = 1": [21, 28, 28, 30, 31, 39, 41, 45, 46, 52, 53, 54, 56, 60, 60, 64, 66, 67, 69, 73, 74, 74, 75, 83, 89, 90, 90, 93, 98, 103, 106, 107, 108, 108, 113, 116, 120, 120, 121, 124, 127, 129, 138, 139, 142, 152, 158, 161, 256, 258, 292, 296, 346, 353]}, "(0, ζ, 0)": {"ζ = 0": [0, 0, 0, 21, 37, 42, 44, 47, 49, 52, 54, 55, 56, 57, 58, 60, 66, 69, 70, 73, 73, 78, 83, 83, 89, 89, 91, 97, 100, 101, 105, 108, 108, 108, 115, 117, 117, 119, 119, 126, 127, 129, 136, 138, 142, 147, 153, 161, 256, 258, 293, 295, 347, 354], "ζ = 1/2*": [13, 16, 22, 28, 35, 40, 41, 45, 48, 49, 53, 55, 56, 59, 63, 63, 66, 66, 70, 70, 73, 75, 83, 83, 87, 90, 90, 95, 100, 102, 106, 108, 108, 109, 112, 117, 119, 120, 120, 126, 127, 129, 137, 139, 141, 151, 153, 161, 256, 258, 292, 295, 346, 353], "ζ = 1": [21, 28, 28, 30, 31, 39, 41, 45, 46, 52, 53, 54, 56, 60, 60, 64, 66, 67, 69, 73, 74, 74, 75, 83, 89, 90, 90, 93, 98, 103, 106, 107, 108, 108, 113, 116, 120, 120, 121, 124, 127, 129, 138, 139, 142, 152, 158, 161, 256, 258, 292, 296, 346, 353]}, "(0, 0, ζ)": {"ζ = 0": [0, 0, 0, 22, 37, 42, 44, 47, 47, 54, 54, 55, 57, 57, 58, 60, 66, 67, 70, 73, 74, 77, 83, 84, 87, 90, 91, 97, 101, 103, 104, 108, 108, 109, 114, 117, 119, 119, 121, 126, 128, 131, 133, 136, 144, 145, 155, 155, 256, 258, 285, 293, 351, 353], "ζ = 1/4*": [10, 15, 18, 24, 36, 38, 43, 47, 49, 50, 51, 55, 58, 58, 60, 62, 67, 67, 69, 73, 73, 78, 79, 82, 88, 90, 95, 98, 102, 102, 104, 106, 107, 108, 116, 118, 119, 120, 121, 124, 129, 131, 133, 135, 144, 145, 155, 155, 256, 258, 286, 292, 352, 353], "ζ = 1/2": [19, 19, 28, 28, 34, 34, 39, 39, 50, 50, 52, 52, 59, 59, 63, 63, 65, 65, 73, 73, 73, 73, 79, 79, 90, 90, 100, 100, 101, 101, 104, 104, 107, 107, 118, 118, 119, 119, 122, 122, 130, 130, 134, 134, 144, 144, 155, 155, 257, 257, 289, 289, 353, 353]}}, "density_of_states": {"bin_width_cm-1": 20, "percent_of_modes": [0, 4, 15, 19, 14, 15, 14, 6, 0, 0, 0, 0, 1, 3, 4, 0, 2, 1]}, "mean_frequency_cm-1": 113, "mean_frequency_by_element_cm-1": {"Sr": 94, "Al": 272, "Sb": 98, "Te": 92}, "debye_temperature_of_the_mean_frequency_K": 217, "widest_gap_cm-1": 95, "branch_groups": [{"branches": 48, "range_cm-1": [0, 161], "kinetic_energy_percent": {"Te": 61, "Sr": 25, "Sb": 12}}, {"branches": 4, "range_cm-1": [256, 296], "kinetic_energy_percent": {"Al": 88, "Te": 11}}, {"branches": 2, "range_cm-1": [324, 354], "kinetic_energy_percent": {"Al": 89, "Te": 11}}], "zero_point_energy_meV_per_atom": 21.0, "vibrational_free_energy_meV_per_atom": {"50 K": 20, "100 K": 12, "200 K": -17, "298 K": -58, "600 K": -228, "1000 K": -513}, "vibrational_entropy_J_per_K_mol_atoms": {"50 K": 8.5, "100 K": 20.1, "200 K": 35.2, "298 K": 44.7, "600 K": 61.8, "1000 K": 74.5}, "isochoric_heat_capacity_J_per_K_mol_atoms": {"50 K": 13.2, "100 K": 19.8, "200 K": 23.2, "298 K": 24.1, "600 K": 24.7, "1000 K": 24.9}, "isochoric_specific_heat_at_298_K_J_per_g_K": 0.226, "mean_on_site_force_constant_N_per_m": {"Sr": 51, "Al": 127, "Sb": 81, "Te": 78}, "rms_displacement_along_one_axis_at_298_K_Å": {"Sr": 0.13, "Al": 0.113, "Sb": 0.115, "Te": 0.114}, "rms_displacement_along_one_axis_at_0_K_Å": {"Sr": 0.049, "Al": 0.055, "Sb": 0.042, "Te": 0.042}, "rms_displacement_by_axis_at_298_K_Å": {"Sr": {"a": 0.107, "b": 0.138, "c": 0.141}, "Al": {"a": 0.105, "b": 0.118, "c": 0.117}, "Sb": {"a": 0.107, "b": 0.117, "c": 0.122}, "Te": {"a": 0.107, "b": 0.119, "c": 0.116}}}, "structure": {"cell": {"a": 4.372, "b": 19.714, "c": 13.8}, "sites": [["Sr", "4a", 0, 0.1125, 0], ["Sr", "4a", 0, 0.1264, 0.3609], ["Al", "4a", 0, 0.4395, 0.2542], ["Sb", "4a", 0, 0.2086, 0.656], ["Te", "4a", 0, 0.0403, 0.646], ["Te", "4a", 0, 0.2843, 0.0069], ["Te", "4a", 0, 0.3129, 0.3184], ["Te", "4a", 0, 0.3545, 0.6786], ["Te", "4a", 0, 0.4952, 0.9157]], "relaxed_in": "r²SCAN+rVV10", "starting_structure": "a calculated one from the Alexandria database"}, "ground_state": {"method": "r²SCAN+rVV10", "program": "dft", "energy_above_hull_meV_per_atom": 20, "magnetic_order": "none"}, "notes_on_the_results": {"notes": ["For the interpolation, each force constant, apart from the dipoles' part, which is summed by Ewald's method, is shared among its pair's periodic images, with weights that fall as the seventh power of their distance, and the shares are then adjusted to meet Born and Huang's conditions of rotational invariance and zero stress. That leaves the modes at the superlattice's own wavevectors as they were calculated.", "The zone's boundary is listed only where a wave doubles the cell. The softest mode there has 67% of its kinetic energy on Te, 17% on Sr and 13% on Sb, and moves the atoms mostly along b. Te moves furthest.", "The dispersion's lines are in the reciprocal axes of the conventional cell, and run from Γ up to the wave that doubles the primitive cell. A point with * is interpolated, which is least sure for the lowest branches, and can make a real mode imaginary, or an imaginary one real. At ζ = 0 the longitudinal modes have their shift for that direction. On a superlattice under 10 Å across, a low mode with * can be off by half or more, as one was in our test of HfVGe."]}, "run_times": {"this_property": ["r²SCAN+rVV10 single point, 145 runs: from 14 s (18 atoms, 64 k-points) to 2.4 min (36 atoms, 32 k-points) on 16 vCPUs, summing to 2.8 h.", "r²SCAN DFPT permittivity and Born charges with their ground state (18 atoms, 24 k-points, 162-point k-mesh for the density and further k-points of its own for the field's response): 4.6 min on 16 vCPUs (Intel Xeon).", "phonopy, phonon spectrum and thermal properties from given force constants (18 atoms): 5 s on 4 vCPUs (Intel Xeon).", "phonopy, phonon spectrum and thermal properties from given force constants (18 atoms): 26 s on 1 vCPU (Intel Xeon).", "phonopy, phonon density of states from given force constants (18 atoms): 7 s on 1 vCPU (Intel Xeon).", "phonopy, phonon dispersion from given force constants (18 atoms): 1 s on 1 vCPU (Intel Xeon).", "Together these used 46 vCPU-hours."]}}